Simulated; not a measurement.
{"formula": "NaAlB14", "space_group": "Imma", "property": "spin–orbit splittings at the band edges", "method": {"name": "r²SCAN with spin–orbit coupling", "program": "dft", "known_error": "In our tests on 11 semiconductors with no atom heavier than tellurium, r²SCAN's split-off energies were typically 5% under the measured ones (in Carrier and Wei, arXiv:cond-mat/0403409), while its gaps are usually too narrow, and its spin splittings have had only one test against measurement (Sakano et al., arXiv:1205.3005)."}, "notes": ["The bands, and so the gap, were made self-consistent with spin–orbit coupling, with no atom moved.", "The crystal has an inversion, which with time reversal keeps every level twofold, so no band's spins are split.", "Coordinates of k are in the reciprocal axes of the conventional cell.", "The remaining notes are on the crystal's structure and ground state.", "The gap in r²SCAN is typically 20 to 30% too narrow, by our tests."], "values": {"r²SCAN_gap_without_the_coupling_eV": 1.78, "r²SCAN_gap_with_the_coupling_eV": 1.78, "valence_top_at": "zone-boundary point k = (0, 1, 0)", "conduction_bottom_at": "near k = (0.28, 0, 0)", "valence_spin_splitting_meV": 0, "valence_spin_splitting_coefficient_α_eV_Å": 0, "conduction_spin_splitting_meV": 0, "conduction_spin_splitting_coefficient_α_eV_Å": 0}, "structure": {"cell": {"a": 5.834, "b": 10.424, "c": 8.21}, "sites": [["Na", "4e", 0, 0.25, 0.6524], ["Al", "4c", 0.25, 0.25, 0.25], ["B", "8h", 0, 0.0857, 0.1673], ["B", "8h", 0, 0.1477, 0.3754], ["B", "8h", 0, 0.166, 0.9674], ["B", "16j", 0.1601, 0.06, 0.837], ["B", "16j", 0.2496, 0.0793, 0.0441]], "relaxed_in": "r²SCAN", "starting_structure": "a calculated one from the Materials Project"}, "ground_state": {"method": "r²SCAN", "program": "dft", "energy_above_hull_meV_per_atom": 0, "magnetic_order": "none"}, "notes_on_the_results": {"notes": ["Without the coupling, neither edge is a threefold level that lies clear of the other bands, so no split-off energy is given."]}, "run_times": {"this_property": ["r²SCAN+SOC single point with band energies (32 atoms, 45 k-points, with a search for the band edges over many further k-points): 12 s on 16 vCPUs (AMD EPYC)."]}}